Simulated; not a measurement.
{"formula": "RbScCr2O8", "space_group": "C2/m", "property": "band gap under pressure", "method": {"name": "r²SCAN, from cells of slightly less and more volume with the shape and atoms relaxed, at 0 K", "program": "dft", "known_error": "In our tests of r²SCAN on nine mostly stiff crystals without moments, the gap's dE/d ln V was on average 1.0 eV from the measured one and its dE/dP 7 meV per GPa, though a soft crystal's error per GPa can be many times that."}, "notes": ["The remaining notes are on the crystal's structure and ground state.", "In a chromate or an alkali metal's vanadate, the gap in r²SCAN can be too wide, as four were by 15 to 23% in our tests."], "caution": "Some of these results are doubtful; see the notes after them.", "values": {"gap_slope_with_pressure_meV_per_GPa": 49.1, "gap_slope_with_log_volume_eV": -0.96, "least_direct_gap_slope_with_log_volume_eV": -1.16, "hydrostatic_bulk_modulus_GPa": 19.6}, "structure": {"cell": {"a": 9.052, "b": 5.607, "c": 8.099, "beta": 94.37}, "sites": [["Rb", "2a", 0, 0, 0], ["Sc", "2c", 0, 0, 0.5], ["Cr", "4i", 0.3697, 0, 0.7087], ["O", "4i", 0.225, 0, 0.5742], ["O", "4i", 0.3201, 0, 0.8938], ["O", "8j", 0.0299, 0.2576, 0.3187]], "relaxed_in": "r²SCAN", "starting_structure": "a calculated one from the Materials Cloud three-dimensional crystals database, as copied in the data set Massive Atomic Diversity"}, "ground_state": {"method": "r²SCAN", "program": "dft", "energy_above_hull_meV_per_atom": 0, "band_gap_eV": 2.72, "magnetic_order": "none"}, "notes_on_the_results": {"notes": ["With 2% less and more volume (steps of 0.02 in ln V), and the shape and atoms relaxed, the pressure changes by +0.39 and −0.40 GPa, which is a bulk modulus of 19.6 GPa. Each 1% of volume changes a by 0.67%, b by 0.00% and c by 0.29%, and the angles too.", "The r²SCAN gap changes by +19 meV when squeezed and by −19 meV when stretched, so dE/d ln V is −0.96 eV and dE/dP is 49.1 meV per GPa.", "The least direct gap changes by +23 meV when squeezed and by −23 meV when stretched, so its dE/d ln V is −1.16 eV and its dE/dP is 59.1 meV per GPa.", "A slope of under 1 eV in the volume is within the method's error, so even its sign is unsure."]}, "run_times": {"this_property": ["r²SCAN relaxation in a fixed cell, 7 runs (12 atoms, 192 k-points): from 9 s (2 steps) to 22 s (6 steps) on 16 vCPUs (AMD EPYC), summing to 1.9 min.", "r²SCAN single point with band energies, 3 runs (12 atoms, 48 k-points, bands at 50 k-points): 13 to 14 s each on 4 vCPUs (AMD EPYC), summing to 41 s.", "Together these used 33 vCPU-minutes."]}}